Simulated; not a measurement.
{"formula": "MgHfAuZn", "space_group": "F-43m", "property": "plasma frequency and Fermi velocity", "method": {"name": "r²SCAN", "program": "The DFT code and BoltzTraP2 26.3.1", "known_error": "In our tests on 28 metals, its plasma frequencies missed the measured ones by 13% in the median and were mostly too high, most of all in the magnets Fe and FeSn, at 1.7 and 2.6 times the measured."}, "notes": ["BoltzTraP2 interpolated the bands from 104 irreducible k-points. The sums over the Fermi surface are at 300 K, without spin–orbit coupling. The plasma frequency is Drude's, unscreened. All electrons are taken to have one mean free path λ, which isn't calculated. Correlations that make electrons heavier are left out."], "structure": {"cell": {"a": 6.573}, "sites": [["Mg", "4a", 0, 0, 0], ["Hf", "4b", 0.5, 0.5, 0.5], ["Au", "4c", 0.25, 0.25, 0.25], ["Zn", "4d", 0.75, 0.75, 0.75]], "relaxed_in": "r²SCAN", "starting_structure": "a calculated one from the Alexandria database"}, "values": {"plasma_frequency_eV": 5.4, "rms_fermi_velocity_1e5_m_per_s": 7.51, "resistivity_times_mean_free_path_1e-16_ohm_m2": 13.0}, "ground_state": {"method": "r²SCAN", "program": "dft", "energy_above_hull_meV_per_atom": 44, "magnetic_order": "none"}, "notes_on_the_results": {"notes": ["On their own k-mesh, these sums have 0.35 states per eV and atom at the Fermi level."]}, "run_times": {"this_property": ["r²SCAN single point with band energies, 3 runs (4 atoms, 9×9×9 k-mesh): from 10 s (bands at 45 k-points) to 22 s (bands at 320 k-points) on 4 vCPUs (AMD EPYC), summing to 43 s.", "BoltzTraP2, band interpolation and Boltzmann transport, 2 runs (4 atoms, 2 bands): 5 s (45 irreducible k-points) and 6 s (104 irreducible k-points) on 4 vCPUs (AMD EPYC).", "Together these used 3.6 vCPU-minutes."]}}